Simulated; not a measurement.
{"formula": "KBaPSe4", "space_group": "Pnma", "property": "Bader charges", "method": {"name": "r²SCAN+rVV10, with Bader's analysis of the density", "program": "our DFT code", "known_error": "In our tests on over 100 crystals, our DFT code's and VASP's mean charges of an element differed by 0.01 e in the median, and by about 0.3 e at most, in perchlorates, where our DFT code's match a calculation with all the electrons."}, "notes": ["A Bader charge is not an oxidation state: in a salt it's usually smaller, and in an alloy it also counts how the atoms share the space.", "Our own script averages the atoms' charges, and gives any maximum of the density on a bond between two like atoms of a non-metal or metalloid to those atoms.", "The remaining notes are on the crystal's structure and ground state.", "The gap in r²SCAN+rVV10 is typically 20 to 30% too narrow, by our tests."], "structure": {"cell": {"a": 12.119, "b": 6.987, "c": 10.219}, "sites": [["K", "4c", 0.1211, 0.25, 0.1683], ["Ba", "4c", 0.1448, 0.25, 0.6156], ["P", "4c", 0.3206, 0.25, 0.897], ["Se", "4c", 0.4202, 0.25, 0.0788], ["Se", "4c", 0.4189, 0.25, 0.7154], ["Se", "8d", 0.2142, 0.5043, 0.893]], "relaxed_in": "r²SCAN+rVV10", "starting_structure": "a measured one from the Crystallography Open Database"}, "values": {"mean_charges_e": {"K": 0.85, "Ba": 1.47, "P": 0.53, "Se": -0.71}, "mean_basin_volumes_Å3": {"K": 23.2, "Ba": 27.0, "P": 14.3, "Se": 37.2}}, "ground_state": {"method": "r²SCAN+rVV10", "program": "our DFT code", "energy_above_hull_meV_per_atom": 0, "magnetic_order": "none"}, "run_times": {"this_property": ["Our DFT code, r²SCAN+rVV10 single point with Bader charges (28 atoms, 54 k-points): 40 s on 16 vCPUs (AMD EPYC)."]}}